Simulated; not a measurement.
{"material": "amorphous As₃₁Ge₉Te₆₀", "family": "selector and phase-change alloys", "design": {"base": "Te", "second": "Ge", "second_percent": 9, "third": "As", "third_percent": 31, "fourth": null, "fourth_percent": 0}, "nominal_atomic_percent": {"As": 31.0, "Ge": 9.0, "Te": 60.0}, "method": "One cell of this glass, which learned potentials quenched from the melt and DFT then relaxed. One cell's values scatter about the glass's. The melts were cooled under a load, which was chosen to bring six trial glasses near their measured densities. So fast a quench leaves more disorder than a real glass has, and the composition may really crystallise or unmix. VASP then calculated the cells in r²SCAN+rVV10 at one k-point, without spin. A cell counts as relaxed if no force is over 0.15 eV/Å. A learned potential proposes how the ions follow a strain or a field, and directions in which it slides are pinned. That can leave one cell's modulus a fifth too high. The moduli are Voigt's averages, an upper bound. Neighbours are counted within 0.4 Å of the sum of their covalent radii but not across four-membered rings, and their means are over the atoms. The mean bond length averages each kind of bond's median. The formation energy is from the elements' crystals and molecules, whose runs had their own cutoff and k-meshes, with no correction. The electrons' responses are plain r²SCAN's. The spectrum is of independent electrons on a finer mesh, with the empty bands raised by HSE06's shift. Tauc's line is fitted where α is 100,000 to 400,000 per cm. The index is at 1550 nm, from that spectrum alone. The index leaves out the defects' absorption, below the Tauc gap or under 0.25 eV in r²SCAN. A nearly gapless cell's index can be a fifth from the others'.", "check_against_measurements": {"summary": "Against measurements on chalcogenide films and glasses, this method's mean error, and its root-mean-square error in a change, were: density 3% low and 4% (32 cases, and 1 with no value); Young's modulus 14% low and 20% (32 cases); index 7% high and 11% (18 cases); dielectric constant κ 4% high and 24% (8 cases, and 2 with no value); Tauc gap 22% low and 29% (27 cases). Over amorphous materials of all sorts, they were 1% high and 2% for 50 bond lengths, and 1% high and 13% for 53 coordination numbers. Between like materials the Tauc gap did no better than predicting no change. There were too few cases to judge dielectric constant κ. No formation energy or thermal conductivity was compared.", "properties": {"density": {"bar": "met", "least_change_taken_as_resolved": "10%"}, "Young's modulus": {"bar": "missed, with an error in a change of 20%, against a bar of 13% and 44% for predicting no change", "least_change_taken_as_resolved": "22%"}, "refractive index": {"bar": "missed, with an error in a change of 11%, against a bar of 3.5% and 22% for predicting no change", "least_change_taken_as_resolved": "13%"}, "mean bond length": {"bar": "missed, with an error in a change of 2.7% among films, against a bar of 2% and 22% for predicting no change", "least_change_taken_as_resolved": "4%"}, "mean coordination number": {"bar": "missed, with an error in a change of 13% (15% among films), against a bar of 10% and 69% for predicting no change", "least_change_taken_as_resolved": "17%"}}, "failed": {"Tauc gap, between like materials": "an error in a change of 29%, against a bar of 9% and 24% for predicting no change"}}, "atoms_in_the_cell": {"As": 32, "Ge": 9, "Te": 61}, "density_g_per_cm3": 5.382, "youngs_modulus_gpa": 19.502, "mean_coordination": 2.549, "mean_bond_length_angstrom": 2.646, "formation_energy_ev_per_atom": 0.097, "bulk_modulus_gpa": 15.271, "shear_modulus_gpa": 7.576, "failures": [], "structure_from_the_learned_potential": {"cubic_cell_side_angstrom": 14.854, "positions_angstrom": {"As": [[11.175, 3.86, 4.541], [12.576, 4.412, 8.048], [14.626, 5.793, 7.663], [0.323, 8.287, 4.49], [9.328, 2.905, 5.832], [5.332, 8.135, 4.472], [2.918, 12.651, 7.904], [2.52, 14.687, 1.186], [9.144, 1.007, 4.21], [10.624, 10.271, 0.715], [10.108, 5.195, 12.7], [1.171, 3.532, 11.71], [2.406, 7.382, 10.155], [8.12, 4.749, 14.144], [4.739, 8.198, 10.236], [3.426, 9.738, 4.658], [13.509, 12.062, 13.82], [5.023, 8.157, 7.787], [9.874, 7.901, 0.906], [12.567, 3.945, 10.459], [0.678, 12.121, 10.679], [10.785, 10.352, 3.185], [7.815, 3.882, 8.927], [12.956, 2.283, 5.412], [3.671, 10.406, 10.658], [4.816, 6.984, 2.28], [13.115, 11.187, 3.029], [8.184, 10.225, 8.329], [0.728, 11.297, 0.071], [4.933, 13.841, 1.171], [10.866, 2.999, 2.19], [2.156, 8.163, 6.138]], "Ge": [[7.873, 2.352, 13.539], [4.974, 2.394, 10.665], [5.678, 11.824, 10.423], [4.409, 5.78, 7.452], [6.118, 4.061, 7.134], [6.675, 10.237, 1.676], [10.535, 14.692, 14.09], [2.364, 4.268, 0.362], [11.759, 8.184, 6.924]], "Te": [[10.735, 9.98, 8.847], [11.687, 1.338, 7.645], [2.282, 1.813, 7.783], [10.514, 5.957, 7.889], [11.056, 13.59, 6.804], [14.43, 2.09, 10.194], [1.258, 12.732, 2.38], [12.63, 14.816, 4.178], [12.715, 4.762, 1.553], [11.643, 2.091, 13.448], [4.681, 11.383, 6.396], [0.775, 2.539, 14.123], [2.818, 0.523, 10.567], [7.448, 4.694, 5.004], [14.297, 5.606, 11.564], [9.464, 1.972, 11.484], [5.678, 13.821, 3.671], [13.643, 0.905, 1.701], [4.824, 1.896, 6.372], [5.631, 12.832, 12.852], [2.637, 13.63, 12.992], [2.702, 8.303, 1.419], [7.406, 9.699, 4.104], [11.745, 14.219, 10.576], [6.558, 5.074, 10.842], [4.27, 11.367, 1.832], [13.73, 6.233, 5.232], [3.99, 5.262, 13.435], [0.036, 10.008, 12.109], [11.999, 13.39, 0.956], [14.042, 9.462, 1.265], [7.607, 7.763, 7.552], [2.981, 4.91, 9.461], [7.243, 1.308, 9.481], [11.134, 8.795, 11.565], [14.067, 10.499, 5.402], [7.718, 10.283, 10.89], [13.775, 8.013, 8.699], [5.347, 1.826, 13.238], [4.106, 3.2, 1.993], [8.728, 7.12, 11.481], [8.87, 4.696, 1.784], [4.41, 10.254, 13.182], [6.177, 13.392, 8.501], [6.619, 1.604, 3.779], [9.958, 12.899, 12.237], [1.067, 6.093, 1.76], [13.345, 12.39, 9.236], [6.451, 7.925, 0.504], [14.716, 3.298, 2.909], [1.484, 14.361, 6.443], [8.52, 13.859, 5.795], [11.646, 7.021, 13.972], [1.192, 10.675, 8.239], [2.369, 7.506, 12.852], [11.301, 7.762, 3.109], [8.385, 11.573, 0.271], [8.376, 0.553, 0.5], [14.65, 14.163, 12.709], [2.612, 1.386, 3.424], [2.986, 5.763, 5.274]]}}, "structure_relaxed_by_dft": {"cubic_cell_side_angstrom": 14.953, "positions_angstrom": {"As": [[11.158, 3.983, 4.602], [12.729, 4.258, 8.171], [14.7, 5.785, 7.847], [0.272, 8.216, 4.591], [9.381, 2.79, 5.798], [5.314, 8.344, 4.635], [2.622, 12.804, 7.936], [2.382, 14.727, 1.231], [9.188, 1.014, 4.014], [10.63, 10.521, 0.733], [10.591, 5.099, 13.015], [1.34, 3.489, 11.724], [2.473, 7.522, 10.215], [8.381, 5.015, 14.213], [4.83, 8.283, 10.24], [3.282, 9.802, 4.701], [13.61, 12.045, 14.009], [5.162, 8.173, 7.767], [9.938, 8.098, 0.765], [12.785, 3.961, 10.627], [0.511, 12.219, 10.819], [10.718, 10.553, 3.215], [7.963, 3.163, 8.778], [13.017, 2.402, 5.355], [3.821, 10.53, 10.576], [4.793, 7.142, 2.437], [13.108, 11.256, 3.207], [8.258, 10.245, 8.318], [0.668, 11.356, 0.337], [4.866, 13.954, 1.208], [10.911, 3.194, 2.179], [2.146, 8.138, 6.24]], "Ge": [[7.996, 2.591, 13.669], [5.021, 2.315, 10.712], [5.861, 11.94, 10.507], [4.561, 5.755, 7.564], [6.102, 3.826, 7.213], [6.686, 10.402, 1.754], [10.568, 14.773, 14.301], [2.457, 4.399, 0.333], [11.859, 8.146, 6.873]], "Te": [[10.835, 10.072, 8.742], [11.823, 1.309, 7.545], [2.103, 1.971, 7.799], [10.583, 5.657, 7.827], [11.253, 13.673, 6.53], [14.574, 2.004, 10.424], [1.105, 12.834, 2.541], [12.599, 0.158, 3.987], [12.802, 4.93, 1.592], [11.895, 2.006, 13.791], [4.378, 11.515, 6.45], [0.919, 2.615, 14.164], [2.752, 0.525, 10.707], [7.505, 4.632, 5.166], [14.542, 5.598, 11.629], [9.875, 2.33, 11.793], [5.59, 13.953, 3.697], [13.735, 0.921, 1.464], [4.616, 1.837, 6.353], [5.651, 13.096, 12.851], [2.677, 13.683, 12.954], [2.747, 8.407, 1.366], [7.294, 10.033, 4.265], [11.599, 14.391, 10.455], [7.009, 4.641, 10.685], [4.252, 11.444, 1.714], [13.862, 6.122, 5.373], [4.105, 5.467, 13.531], [14.801, 10.111, 12.226], [12.015, 13.443, 1.101], [14.055, 9.54, 1.488], [7.757, 7.745, 7.706], [3.158, 5.043, 9.64], [7.259, 0.747, 9.985], [11.194, 8.831, 11.642], [13.914, 10.298, 5.593], [7.86, 10.329, 10.905], [13.67, 7.949, 8.866], [5.449, 1.978, 13.34], [4.185, 3.142, 1.872], [9.562, 6.56, 10.973], [8.965, 4.926, 1.793], [4.426, 10.36, 13.152], [6.214, 13.556, 8.455], [6.611, 1.6, 3.872], [9.964, 13.141, 12.304], [1.155, 6.154, 1.832], [13.359, 12.527, 9.25], [6.597, 7.985, 0.785], [14.851, 3.334, 2.717], [1.252, 14.604, 6.503], [8.685, 13.908, 5.572], [11.922, 7.306, 14.064], [0.977, 10.804, 8.365], [2.529, 7.748, 12.966], [11.037, 7.928, 3.122], [8.344, 11.721, 0.251], [8.443, 0.766, 0.557], [14.656, 14.168, 12.874], [2.578, 1.416, 3.318], [3.078, 5.793, 5.378]]}}, "run_times": ["melt and quench on a learned NEP in LAMMPS, and an anneal on PET-MAD-S 1.6, 6 runs (98 to 102 atoms): 755 to 1,048 s each on 4 vCPUs (AMD EPYC, Intel Xeon).", "r²SCAN+rVV10 relaxation in VASP, 6 runs (98 to 102 atoms): 772 to 2,384 s each on 16 vCPUs (AMD EPYC).", "r²SCAN response to a field in VASP (98 atoms): 8,308 s on 16 vCPUs (AMD EPYC).", "r²SCAN+rVV10 force constants in VASP (98 atoms): 621 s on 16 vCPUs (AMD EPYC).", "r²SCAN+rVV10 elastic constants in VASP, 6 runs (98 to 102 atoms): 860 to 2,041 s each on 16 vCPUs (AMD EPYC, Intel Xeon).", "HSE06 levels in VASP, 4 runs (98 to 102 atoms): 167 to 259 s each on 16 vCPUs (AMD EPYC, Intel Xeon).", "r²SCAN optical spectrum in VASP, 4 runs (98 to 102 atoms): 778 to 1,015 s each on 16 vCPUs (AMD EPYC).", "r²SCAN response to a field in VASP, with no result, 3 runs: 141 to 9,679 s each on 16 vCPUs (AMD EPYC)."]}